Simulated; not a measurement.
{"formula": "Ag2Al2TeSe3", "space_group": "C2", "property": "phonon spectrum", "method": {"name": "harmonic phonons by finite displacements in r²SCAN+rVV10", "program": "The DFT code for the forces and phonopy 4.13 for the dynamical matrices, with our own scripts for the force constants, their interpolation and the sums", "known_error": "In our tests of r²SCAN on insulators without moments, the highest optical frequency at Γ, without any longitudinal shift, was typically 1.3% from the measured one (91 crystals) and the entropy at 298 K 1.2% (62), with nine in ten within about 6 and 4%, but one soft polar mode was 30% too low. Those tests had phonopy's usual interpolation, and not this one, which hasn't been tested against measurement. It's least sure for the softest sound waves, which it can make too stiff or too soft, and so for the displacements, above all in layers, chains or molecules."}, "notes": ["The force constants are from frozen waves at 6 distinct wavevectors, on a superlattice that is at least 12 Å across.", "The LO–TO splitting is from Born charges and ε∞ found by perturbation theory with r²SCAN.", "The optical frequencies at Γ are without the shift of the longitudinal modes.", "The sums over the modes are given whether or not the crystal survives to each temperature, and leave out anharmonicity and thermal expansion.", "An instability between the calculated wavevectors could be missed, as could a weak one to a uniform strain.", "The Debye temperature is that of a Debye spectrum with the same mean frequency, and can lie far from the usual one, which rests on the sound waves.", "Wavevectors q are in the reciprocal axes of the conventional cell.", "The values leave out spin–orbit coupling.", "The remaining notes are on the crystal's structure and ground state.", "r²SCAN+rVV10 puts Cu's and Ag's filled d levels too high, so such a compound's gap is typically 0.6 to 1.1 eV too narrow, and can close."], "values": {"has_imaginary_modes": false, "highest_frequency_cm-1": 382, "optical_frequencies_at_gamma_cm-1": [23, 27, 55, 60, 86, 91, 133, 137, 142, 147, 150, 158, 158, 170, 201, 313, 332, 338, 341, 357, 358], "highest_longitudinal_frequency_at_gamma_cm-1": 382, "frequencies_at_zone_boundary_cm-1": {"q = (1, 0, 0)": [23, 27, 43, 45, 47, 49, 76, 84, 116, 118, 131, 136, 140, 146, 148, 158, 184, 184, 314, 332, 351, 356, 373, 377], "q = (1, 0, 1/2)": [25, 33, 40, 49, 56, 63, 70, 92, 113, 118, 128, 129, 134, 146, 158, 162, 180, 190, 316, 328, 339, 356, 358, 379], "q = (1/2, 1/2, 0)": [29, 32, 39, 46, 55, 64, 79, 87, 109, 116, 125, 128, 134, 152, 161, 164, 175, 195, 312, 336, 339, 356, 358, 376], "q = (0, 0, 1/2)": [29, 33, 39, 46, 56, 62, 78, 92, 102, 113, 127, 129, 131, 158, 159, 162, 178, 195, 326, 330, 337, 349, 355, 379], "q = (1/2, 1/2, 1/2)": [30, 30, 37, 39, 45, 46, 78, 85, 116, 118, 134, 138, 141, 146, 152, 157, 186, 191, 317, 337, 346, 354, 362, 370]}, "dispersion_cm-1": {"(ζ, 0, 0)": {"ζ = 0": [0, 0, 0, 23, 27, 55, 60, 86, 91, 133, 137, 142, 150, 150, 158, 161, 170, 201, 323, 332, 341, 357, 358, 364], "ζ = 1/4*": [12, 13, 25, 27, 29, 54, 61, 85, 91, 132, 137, 142, 148, 150, 157, 160, 171, 199, 320, 333, 342, 358, 360, 365], "ζ = 1/2*": [20, 22, 33, 35, 41, 51, 71, 83, 89, 131, 136, 141, 147, 148, 153, 159, 174, 195, 317, 333, 345, 358, 366, 369], "ζ = 3/4*": [22, 26, 42, 43, 43, 49, 76, 86, 97, 129, 133, 138, 141, 146, 149, 158, 179, 190, 314, 332, 349, 357, 371, 375], "ζ = 1": [23, 27, 43, 45, 47, 49, 76, 84, 116, 118, 131, 136, 140, 146, 148, 158, 184, 184, 314, 332, 351, 356, 373, 377]}, "(0, ζ, 0)": {"ζ = 0": [0, 0, 0, 23, 27, 55, 60, 85, 93, 134, 137, 142, 147, 152, 158, 159, 170, 201, 313, 332, 338, 352, 357, 380], "ζ = 1/4*": [23, 25, 29, 34, 47, 60, 66, 86, 88, 128, 132, 133, 145, 154, 160, 162, 172, 199, 312, 334, 337, 352, 358, 379], "ζ = 1/2*": [31, 35, 37, 44, 58, 64, 75, 89, 102, 118, 126, 128, 136, 153, 162, 163, 175, 195, 312, 337, 338, 356, 357, 376], "ζ = 3/4*": [29, 33, 43, 43, 50, 55, 77, 86, 119, 119, 128, 132, 132, 147, 156, 160, 181, 188, 314, 337, 345, 352, 369, 375], "ζ = 1": [23, 27, 43, 45, 47, 49, 76, 84, 116, 118, 131, 136, 140, 146, 148, 158, 184, 184, 314, 332, 351, 356, 373, 377]}, "(0, 0, ζ)": {"ζ = 0": [0, 0, 0, 23, 27, 55, 60, 86, 91, 133, 137, 144, 147, 150, 158, 161, 170, 201, 328, 332, 338, 341, 358, 374], "ζ = 1/8*": [13, 16, 24, 28, 32, 55, 61, 85, 91, 130, 137, 142, 143, 154, 158, 161, 171, 200, 327, 332, 338, 343, 358, 375], "ζ = 1/4*": [22, 26, 30, 38, 52, 55, 69, 81, 92, 124, 133, 136, 140, 157, 159, 161, 174, 198, 326, 332, 337, 345, 358, 377], "ζ = 3/8*": [27, 32, 35, 46, 55, 60, 79, 88, 92, 119, 129, 131, 134, 157, 159, 162, 176, 196, 326, 331, 337, 347, 357, 378], "ζ = 1/2": [29, 33, 39, 46, 56, 62, 78, 92, 102, 113, 127, 129, 131, 158, 159, 162, 178, 195, 326, 330, 337, 349, 355, 379]}}, "density_of_states": {"bin_width_cm-1": 20, "percent_of_modes": [0, 13, 11, 5, 6, 4, 14, 11, 5, 6, 0, 0, 0, 0, 0, 4, 6, 8, 7, 0]}, "mean_frequency_cm-1": 165, "mean_frequency_by_element_cm-1": {"Ag": 74, "Al": 303, "Te": 114, "Se": 150}, "debye_temperature_of_the_mean_frequency_K": 316, "widest_gap_cm-1": 111, "branch_groups": [{"branches": 16, "range_cm-1": [0, 164], "kinetic_energy_percent": {"Se": 40, "Ag": 37, "Te": 16}}, {"branches": 2, "range_cm-1": [170, 201], "kinetic_energy_percent": {"Se": 82, "Te": 11}}, {"branches": 6, "range_cm-1": [312, 382], "kinetic_energy_percent": {"Al": 82, "Se": 15}}], "zero_point_energy_meV_per_atom": 30.6, "vibrational_free_energy_meV_per_atom": {"50 K": 29, "100 K": 23, "200 K": -2, "298 K": -37, "600 K": -188, "1000 K": -446}, "vibrational_entropy_J_per_K_mol_atoms": {"50 K": 7.6, "100 K": 16.7, "200 K": 29.9, "298 K": 38.8, "600 K": 55.6, "1000 K": 68.2}, "isochoric_heat_capacity_J_per_K_mol_atoms": {"50 K": 9.9, "100 K": 16.2, "200 K": 21.5, "298 K": 23.2, "600 K": 24.5, "1000 K": 24.8}, "isochoric_specific_heat_at_298_K_J_per_g_K": 0.292, "mean_on_site_force_constant_N_per_m": {"Ag": 49, "Al": 162, "Te": 133, "Se": 135}, "rms_displacement_along_one_axis_at_298_K_Å": {"Ag": 0.182, "Al": 0.114, "Te": 0.126, "Se": 0.125}, "rms_displacement_along_one_axis_at_0_K_Å": {"Ag": 0.055, "Al": 0.054, "Te": 0.042, "Se": 0.046}, "rms_displacement_by_axis_at_298_K_Å": {"Ag": {"a": 0.183, "b": 0.187, "c": 0.173}, "Al": {"a": 0.112, "b": 0.114, "c": 0.115}, "Te": {"a": 0.15, "b": 0.118, "c": 0.124}, "Se": {"a": 0.123, "b": 0.121, "c": 0.12}}}, "structure": {"cell": {"a": 12.573, "b": 6.013, "c": 6.137, "beta": 117.71}, "sites": [["Ag", "4c", 0.133, 0, 0.873], ["Al", "4c", 0.129, 0.5251, 0.3892], ["Te", "2a", 0, 0.2886, 0], ["Se", "2b", 0, 0.7369, 0.5], ["Se", "4c", 0.2495, 0.2697, 0.7107]], "relaxed_in": "r²SCAN+rVV10", "starting_structure": "a calculated one from the Open Quantum Materials Database"}, "ground_state": {"method": "r²SCAN+rVV10", "program": "dft", "energy_above_hull_meV_per_atom": 29, "magnetic_order": "none"}, "notes_on_the_results": {"notes": ["For the interpolation, each force constant, apart from the dipoles' part, which is summed by Ewald's method, is shared among its pair's periodic images, with weights that fall as the seventh power of their distance, and the shares are then adjusted to meet Born and Huang's conditions of rotational invariance and zero stress. That leaves the modes at the superlattice's own wavevectors as they were calculated.", "The zone's boundary is listed only where a wave doubles the cell. The softest mode there has 65% of its kinetic energy on Ag, 22% on Se and 12% on Te. Ag moves furthest.", "The dispersion's lines are in the reciprocal axes of the conventional cell, and run from Γ up to the wave that doubles the primitive cell. A point with * is interpolated, which is least sure for the lowest branches, and can make a real mode imaginary, or an imaginary one real. At ζ = 0 the longitudinal modes have their shift for that direction."]}, "run_times": {"this_property": ["r²SCAN+rVV10 single point (8 atoms, 128 k-points): 21 s on 4 vCPUs (AMD EPYC).", "r²SCAN+rVV10 single point, 113 runs: from 9 s (8 atoms, 128 k-points) to 34 s (16 atoms, 64 k-points) on 16 vCPUs (AMD EPYC), summing to 31 min.", "r²SCAN DFPT permittivity and Born charges with their ground state (8 atoms, 75 k-points, 7×7×7 k-mesh for the density and further k-points of its own for the field's response): 63 s on 16 vCPUs (AMD EPYC).", "phonopy, phonon spectrum and thermal properties from given force constants (8 atoms): 3 s on 4 vCPUs (Intel Xeon).", "phonopy, phonon spectrum and thermal properties from given force constants (8 atoms): 18 s on 1 vCPU (Intel Xeon).", "phonopy, phonon density of states from given force constants (8 atoms): 8 s on 1 vCPU (Intel Xeon).", "phonopy, phonon dispersion from given force constants (8 atoms): 1 s on 1 vCPU (Intel Xeon).", "Together these used 8.6 vCPU-hours."]}}